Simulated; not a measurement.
{"title": "Co-reactant's ligand exchange, on α-cristobalite SiO₂(101) with 4.9 single silanols per nm²: first AlMe₂(OiPr) monomer binds at O–H and loses Me as CH₄; and in this step NH₃ replaces the grafted group's OiPr with NH₂, releasing iPrOH", "sort": "co-reactant's ligand exchange", "process": "Steps of this sort occur in a co-reactant's half-cycle of atomic layer deposition. These molecules and this surface are one of many combinations that were calculated for comparison, and need not be a working process.", "equation": "O–AlMe(OiPr)* + NH₃ → O–AlMe(NH₂)* + iPrOH", "notation": "A star marks what is bound to the surface. The atoms before a grafted atom count the surface's hydrogens that its ligands have taken, and it may be bonded to more. Me is methyl and OiPr is isopropoxo.", "surface": "α-cristobalite SiO₂(101) with 4.9 single silanols per nm², carrying the product of O–H* + AlMe₂(OiPr) → O–AlMe(OiPr)* + CH₄. Its Al atom is bonded to one O and one OH of the face's own", "molecules": ["AlMe₂(OiPr), isopropoxodimethylaluminium (DMAI)", "NH₃, ammonia", "iPrOH, isopropanol"], "series": [{"series": "on α-cristobalite SiO₂(101) with 4.9 single silanols per nm²: first AlMe₂L binds at O–H and loses Me as CH₄; and in this step NH₃ replaces the grafted group's L with NH₂, releasing HL", "what_changes": "the ligand L", "here": "OiPr"}, {"series": "on α-cristobalite SiO₂(101) with 4.9 single silanols per nm²: first AlMe₂(OiPr) monomer binds at O–H and loses Me as CH₄; and in this step NH₃ replaces the grafted group's L with NH₂, releasing HL", "what_changes": "which ligand L reacts", "here": "OiPr"}, {"series": "on α-cristobalite SiO₂(101) with 4.9 single silanols per nm²: first AlMe₂(OiPr) monomer binds at O–H and loses Me as CH₄; and in this step HY replaces the grafted group's OiPr with Y, releasing iPrOH", "what_changes": "the molecule HY", "here": "NH₃"}], "method": {"slab": "The slab was cut from the bulk crystal, with two sheets of tetrahedra. Its lowest layers are held at the bulk's places, and their cut bonds are capped with H. Its top was annealed with the learned potential PET-MAD-S 1.6, and r²SCAN+rVV10 then chose among several forms. The cell has r²SCAN+rVV10's own lattice constants. For this record DFT relaxed all but the 40 held atoms of the slab's 127 (AlSi₃₂C₄H₂₅O₆₅), in a periodic cell of 12.86 by 12.86 Å at 99° (1.63 nm²) that is 27.5 Å high. Any DFT that went into making the slab beforehand, as for its lattice constants, was done in our DFT code, another plane-wave PAW code.", "dft": "Plane-wave PAW DFT in VASP 6.6.1, with a cutoff of 500 eV, the Γ point alone, Gaussian smearing of 0.01 eV and a dipole correction. Each gas is one molecule in a box, at the same cutoff. The PAW datasets are VASP's Al, C_GW_new, H_GW, N_GW_new, O_GW_new and Si, whose projectors are applied in real space on slabs. Structures were converged on r²SCAN+rVV10's own forces, to 0.03 eV/Å unless a doubt says otherwise, by our optimiser, in which a learned potential only chooses the next point. Each energy is then a single point from a fresh start, with its total moment held at a whole number. Where a closed shell on a slab had orbitals that polarise easily, or a narrow gap, a start with opposed moments was tried too, and a triplet if that won, if the gap was narrow or, in r²SCAN+rVV10, if one atom had filled and empty levels close together. A molecule with a small gap was tried at other total moments. Other methods began from r²SCAN+rVV10's moments, and on a slab kept an open shell's total. The lowest state is given, and that search can miss a lower one. The values in HSE06-D3(BJ), rev-vdW-DF2 and RPBE are such single points on r²SCAN+rVV10's structures, and not those methods' own minima or saddles. RPBE has no dispersion term, so can put a state that dispersion binds, as it does a large adsorbed molecule, far too high. Short launches in RPBE start each run, seed its spins, and print the charges of r²SCAN+rVV10's orbitals, which they then hold still. Their energies and forces, of which VASP can warn, aren't used.", "search": "Paths were searched with the potential PET-MAD (PET-MAD-S 1.6, learned from r²SCAN without spin), with D3(BJ) added. From 3 choices of reacting atoms it relaxed 196 poses with the bonds half made, tried to climb from 10 of them to saddles, and drove the bonds from 20 other starts, and found 22 paths, repeats included. The choices were of these sorts: at the grafted Al, with the molecule's hydrogen going straight to the OiPr; at the grafted Al, with the molecule's proton passed on by an OH bonded to one Si; at the grafted Al, with the molecule's proton passed on by an OH bonded to one Al and one Si. A second learned potential made 129 further searches for saddles and relaxed 200 poses of the adsorbed gas. 4 of the lowest paths were then tried in DFT. The record gives one that runs downhill from the gas if there is one, and otherwise the lowest, preferring those without side reactions. Each saddle has a negative curvature in DFT, and was followed down on both sides. A lower path, or another reaction altogether, may exist. Any barrier between the gas and the path's start wasn't searched for in DFT.", "clusters": "A value “on a cluster” is the slab's in HSE06-D3(BJ), plus the named method's less HSE06-D3(BJ)'s on C4H26AlNO5Si3, which is cut from each structure around the reacting atoms, with H on its 10 cut bonds. A gas is its own cluster. Those runs are PySCF's, all-electron and scalar-relativistic (X2C), with density fitting and no counterpoise correction. The functionals are in x2c-TZVPPall with added diffuse functions, and the VV10 and rVV10 terms are evaluated on densities that were converged without them. Whatever the cluster leaves out, such as most of a molecule's binding by dispersion, stays the hybrid's. As a test of the cut, the change from r²SCAN+rVV10 to HSE06-D3(BJ) in the barrier differs by 0.00 eV between cluster and slab, or 0% of that value. In six other cases, ωB97M-V's values on a cluster lay a mean 0.07 eV (6%) from its values on the whole slab in our DFT code, mostly binding more, and 0.19 eV (25%) for one adsorption.", "zero_point_terms": "They are harmonic, from the vibrations of 18 atoms at and around the reacting bonds, with all the others held. Each is for r²SCAN+rVV10's own states, and needn't suit a method whose value is between others. None is given for a value whose free molecule isn't wholly among those atoms. DFT's are from central differences of 0.03 Å, which soften the turning of an X–H, so that a free H₂'s or HF's reads up to about 200i cm⁻¹. "}, "known_errors": ["This sort of step missed our check against measurements. Against 4 measured apparent activation energies, of silanes with silica's OH and of water with Al–CH₃, with zero-point terms added, r²SCAN+rVV10 was off by 0.27 eV on average (31% of their mean size), and too low in 2. On the same structures the error was 0.26 eV (30%) in HSE06-D3(BJ), 0.28 eV (33%) in rev-vdW-DF2, 0.48 eV (56%) in RPBE. Of 5 differences over 0.3 eV between those cases, r²SCAN+rVV10 had the right sign in 3, and was off by 0.45 eV (55%) on average. One reference was measured in supercritical CO₂, and one is our slope through two measured rates. No barrier of a metal precursor, or on a nitride, was checked. As a rough test of energies, one molecule's ligand exchanges in r²SCAN+rVV10 released this share of a whole cycle's measured heat, which includes the film's condensation: 72% for Al₂O₃. These checks, and any counts of repeated searches, are from calculations in our DFT code, another code. On our DFT code's structures for 81 cases, VASP's barriers and energies differed from that code's by a mean 0.016 eV in r²SCAN+rVV10 (1.4% of their mean size), by 0.009 eV or less in HSE06-D3(BJ) and RPBE (under 1%), and by 0.031 eV in rev-vdW-DF2 (3%). In the 38 quickest of 64 cases that were repeated whole, r²SCAN+rVV10's values differed by a median 0.013 eV (1%). But three of those searches ended with another path or site, and had values up to fourfold, or 1.5 eV, apart.", "In 97 random steps of this kind, searched with one potential, a second search with twice the tries found a path more than 0.1 eV lower, or one with no barrier, in 16, where barriers averaged 0.9 eV. Three slower ones hadn't ended, and neither search can find a mechanism that wasn't among its routes.", "In our DFT code, a finer k-mesh moved barriers and reaction energies by under 0.01 eV on average (under 1%), and by 0.17 eV at most.", "Energies are electronic ones, extrapolated to no smearing, with no zero-point, thermal or entropy terms and no spin–orbit coupling. They hold for this slab and coverage, and the slab's size wasn't varied for this case."], "doubts": ["Some of these results are doubtful; see the notes after them."], "reacting_bonds": {"site_and_mechanism": "at the grafted Al, with the molecule's proton passed on by an OH bonded to one Si", "bonds_to_form": ["Al112–N128", "H129–O106", "H109–O120"], "bonds_to_break": ["N128–H129", "O106–H109"], "bonds_free_to_break_or_stay": ["Al112–O120"]}, "outcome": "One saddle was found on the path.", "values": [{"quantity": "barrier", "definition": "The energy of the saddle less that of the adsorbed complex. The path itself starts 0.24 eV above the latter, and no barrier between those two was calculated.", "eV": {"r²SCAN+rVV10": 0.85, "HSE06-D3(BJ)": 0.86, "rev-vdW-DF2": 0.82, "RPBE": 0.98, "ωB97M-V on a cluster": 0.94}, "agreement": "The slab's 3 methods with dispersion span 0.04 eV, or 5% of r²SCAN+rVV10's value.", "zero_point_term_to_add_eV": {"r²SCAN+rVV10": -0.14}}, {"quantity": "saddle's energy from the gas", "definition": "The energy of the saddle less that of the reactants apart. It's negative where the saddle lies below the gas's level.", "eV": {"r²SCAN+rVV10": -0.22, "HSE06-D3(BJ)": -0.2, "rev-vdW-DF2": -0.15, "RPBE": 0.22, "ωB97M-V on a cluster": -0.08}, "agreement": "The slab's 3 methods with dispersion agree on the sign, and span 0.07 eV, or 32% of r²SCAN+rVV10's value. RPBE, without dispersion, has the opposite sign to r²SCAN+rVV10.", "zero_point_term_to_add_eV": {"r²SCAN+rVV10": -0.01}}, {"quantity": "reverse barrier", "definition": "The energy of the saddle less that of the path's end.", "eV": {"r²SCAN+rVV10": 0.03, "HSE06-D3(BJ)": 0.04, "rev-vdW-DF2": 0.02, "RPBE": 0.09, "ωB97M-V on a cluster": 0.09}, "agreement": "The slab's 3 methods with dispersion span 0.02 eV.", "zero_point_term_to_add_eV": {"r²SCAN+rVV10": -0.08}}, {"quantity": "adsorption energy", "definition": "The energy of the adsorbed complex less that of the reactants apart. It's negative where the gas binds. The value includes a change of the surface's own, in which O105–Al112 parted. Only places near the reacting sites were searched.", "eV": {"r²SCAN+rVV10": -1.07, "HSE06-D3(BJ)": -1.06, "rev-vdW-DF2": -0.98, "RPBE": -0.76, "ωB97M-V on a cluster": -1.02}, "agreement": "The slab's 3 methods with dispersion agree on the sign, and span 0.09 eV, or 8% of r²SCAN+rVV10's value. RPBE, without dispersion, has the same sign as r²SCAN+rVV10.", "zero_point_term_to_add_eV": {"r²SCAN+rVV10": 0.13}}, {"quantity": "reaction energy, with further reactions", "definition": "The energy of the products apart less that of the reactants apart. It's negative where the step releases energy. The surface after was relaxed from this path's end, and may not be in its lowest form. It isn't that of the equation as written, since other bonds have changed too (in the surface after the step, O100–H129 and H104–N128 formed).", "eV": null, "withheld_because": ["The surface after the step isn't the equation's product, since H129–O106 parted again as it relaxed."]}, {"quantity": "reaction energy to the lowest product found", "definition": "The same equation's energy, to the lowest product of a separate search over sites and conformers, which a learned potential proposed and DFT relaxed. No path to that product was calculated. This case's series take this value. Its route or site, before it relaxed: at the grafted Al, with the molecule's hydrogen going straight to the OiPr. In it Al112 is bonded to O98, N128, C113 and O105; N128 is bonded to H130, H131 and Al112.", "eV": {"r²SCAN+rVV10": 0.82, "HSE06-D3(BJ)": 0.79, "rev-vdW-DF2": 0.77, "RPBE": 0.46}, "agreement": "The slab's 3 methods with dispersion agree on the sign, and span 0.05 eV, or 6% of r²SCAN+rVV10's value. RPBE, without dispersion, has the same sign as r²SCAN+rVV10."}, {"quantity": "reaction energy before anything leaves", "definition": "The energy of the path's end less that of the reactants apart.", "eV": {"r²SCAN+rVV10": -0.25, "HSE06-D3(BJ)": -0.24, "rev-vdW-DF2": -0.17, "RPBE": 0.13, "ωB97M-V on a cluster": -0.17}, "agreement": "The slab's 3 methods with dispersion agree on the sign, and span 0.08 eV, or 32% of r²SCAN+rVV10's value. RPBE, without dispersion, has the opposite sign to r²SCAN+rVV10.", "zero_point_term_to_add_eV": {"r²SCAN+rVV10": 0.08}}, {"quantity": "desorption energy of what leaves, with further reactions", "definition": "The energy of the products apart less that of the path's end. It includes the surface's relaxation afterwards, and no barrier to it was searched for. It isn't that of the equation as written, since other bonds have changed too (in the surface after the step, O100–H129 and H104–N128 formed).", "eV": null, "withheld_because": ["The surface after the step isn't the equation's product, since H129–O106 parted again as it relaxed."]}], "rate_constants": {"about": "log₁₀ of rates in s⁻¹ over one saddle at one site, by harmonic transition-state theory. Each takes its method's energies, and r²SCAN+rVV10's quantum vibrations of the atoms that the zero-point terms cover, with those under 50 cm⁻¹ raised to that. The spread is that of the methods with dispersion. It isn't the whole error, since tunnelling, other paths, anharmonic motion and the other atoms' entropy are left out. None is given where a barrier is too low for the theory, or from a molecule that the method binds by under 3kT. They haven't been checked against measurements, and aren't rates of growth or etching.", "tables": [{"of": "From the gas over the saddle. It's for a free site and an ideal gas at 1 Torr, and holds while adsorbed molecules mostly desorb again. None is given where they would mostly fill the site.", "rates": [{"celsius": 200, "log10_per_second": {"r²SCAN+rVV10": 4.6, "HSE06-D3(BJ)": 4.3, "rev-vdW-DF2": 3.8, "RPBE": -0.1, "ωB97M-V on a cluster": 3.0}, "spread_in_decades": 1.6}, {"celsius": 300, "log10_per_second": {"r²SCAN+rVV10": 4.2, "HSE06-D3(BJ)": 3.9, "rev-vdW-DF2": 3.5, "RPBE": 0.3, "ωB97M-V on a cluster": 2.9}, "spread_in_decades": 1.3}, {"celsius": 400, "log10_per_second": {"r²SCAN+rVV10": 3.9, "HSE06-D3(BJ)": 3.7, "rev-vdW-DF2": 3.3, "RPBE": 0.6, "ωB97M-V on a cluster": 2.8}, "spread_in_decades": 1.1}]}, {"of": "From the adsorbed complex over the saddle. The molecule can desorb instead, so this doesn't rank gases by how readily they react.", "rates": [{"celsius": 100, "log10_per_second": {"r²SCAN+rVV10": 2.7, "HSE06-D3(BJ)": 2.5, "rev-vdW-DF2": 3.0, "RPBE": 0.9, "ωB97M-V on a cluster": 1.4}, "spread_in_decades": 1.6}, {"celsius": 200, "log10_per_second": {"r²SCAN+rVV10": 4.7, "HSE06-D3(BJ)": 4.6, "rev-vdW-DF2": 5.0, "RPBE": 3.4, "ωB97M-V on a cluster": 3.7}, "spread_in_decades": 1.3}, {"celsius": 300, "log10_per_second": {"r²SCAN+rVV10": 6.1, "HSE06-D3(BJ)": 6.0, "rev-vdW-DF2": 6.3, "RPBE": 4.9, "ωB97M-V on a cluster": 5.3}, "spread_in_decades": 1.0}, {"celsius": 400, "log10_per_second": {"r²SCAN+rVV10": 7.0, "HSE06-D3(BJ)": 6.9, "rev-vdW-DF2": 7.2, "RPBE": 6.1, "ωB97M-V on a cluster": 6.3}, "spread_in_decades": 0.9}]}]}, "notes": ["HSE06-D3(BJ)'s exact exchange is on VASP's coarser grid (PRECFOCK = Fast). "], "states": {"about": "All of these are r²SCAN+rVV10's, unless a key names another method. An atom's number is its place in the cell, and a bonded neighbour is any atom within about 1.3 times the sum of the covalent radii, which at a saddle can be a mere contact. Energies count from the surface before the step, with any arriving gas far away. An imaginary wavenumber is from DFT's curvature along a direction that the optimiser's model gave, so its size is roughly a lower limit. Stiff vibrations are the harmonic ones above 1300 cm⁻¹, of the atoms around the reacting bonds alone. A slab's gap and edges are those of the whole thin slab at its k-points, surface states and underside included, so they aren't the material's own. Where a molecule has no bound empty level, its LUMO is a state of its box. The dipole is the whole cell's, and is positive where its positive end is on top. Bader's charges are from VASP's smooth valence density, in basins that critic2 found, and in tests lay up to 0.23 e from those of our DFT code (about 6% of Si's, and 10% of H's). ", "in_order": [{"state": "the surface before the step", "is": "a minimum", "lengths_Å": {"H109–O120": 1.59, "O106–H109": 1.01, "Al112–O120": 1.74}, "bonded_neighbours_Å": {"O106": "H109 1.01, Si82 1.61", "H109": "O106 1.01", "Al112": "O98 1.73, O120 1.74, O105 1.98, C113 1.94", "O120": "C118 1.43, Al112 1.74"}, "bader_charges_e": {"O106": -1.51, "H109": 0.69, "Al112": 2.42, "O120": -1.36}, "gap_eV": {"r²SCAN+rVV10": 5.27, "HSE06-D3(BJ)": 6.21}, "band_edges_from_the_vacuum_eV": {"r²SCAN+rVV10": {"highest_filled": -6.75, "lowest_empty": -1.47}, "HSE06-D3(BJ)": {"highest_filled": -7.51, "lowest_empty": -1.3}}, "dipole_e_Å": 0.03}, {"state": "the arriving gas", "is": "a molecule of NH₃", "lengths_Å": {"N128–H129": 1.01}, "stiff_vibrations_per_cm": [1663, 1665, 3449, 3570, 3574], "bonded_neighbours_Å": {"N128": "H130 1.01, H129 1.01, H131 1.01", "H129": "N128 1.01"}, "bader_charges_e": {"N128": -1.23, "H129": 0.41}, "homo_lumo_gap_eV": {"r²SCAN+rVV10": 6.21, "HSE06-D3(BJ)": 6.75}}, {"state": "the adsorbed complex", "is": "a minimum off the path, the lowest that was found with the gas whole, which may lie at another site", "energy_eV": -1.07, "lengths_Å": {"N128–H129": 1.03, "N128–Al112": 1.99, "H129–Al112": 2.52}, "bonded_neighbours_Å": {"Al112": "O98 1.72, O120 1.78, C113 1.94, N128 1.99", "N128": "H130 1.02, H131 1.02, H129 1.03, Al112 1.99", "H129": "N128 1.03"}, "bader_charges_e": {"Al112": 2.41, "N128": -1.44, "H129": 0.54, "sum over the atoms from the gas": 0.03}, "gap_eV": {"r²SCAN+rVV10": 5.67, "HSE06-D3(BJ)": 6.42}, "dipole_e_Å": 0.55, "other_bonds_since_the_reactants": "O105–Al112 parted"}, {"state": "the path's start", "is": "a minimum", "energy_eV": -0.83, "lengths_Å": {"Al112–N128": 2.0, "H129–O106": 3.05, "H109–O120": 1.51, "N128–H129": 1.03, "O106–H109": 1.02, "Al112–O120": 1.75}, "other_bonds_since_the_reactants": "O105–Al112 parted"}, {"state": "the saddle", "is": "a saddle", "energy_eV": -0.22, "lengths_Å": {"Al112–N128": 1.91, "H129–O106": 1.14, "H109–O120": 1.02, "N128–H129": 1.4, "O106–H109": 1.51, "Al112–O120": 1.85}, "angles_deg": {"H129–N128–Al112": 98, "O120–Al112–N128": 96, "N128–H129–O106": 164, "H109–O106–H129": 86, "O106–H109–O120": 156, "Al112–O120–H109": 109}, "imaginary_wavenumber_per_cm": 437, "bonded_neighbours_Å": {"O106": "H129 1.14, Si82 1.61", "H109": "O120 1.02", "Al112": "O98 1.72, O120 1.85, N128 1.91, C113 1.94", "O120": "H109 1.02, C118 1.46, Al112 1.85", "N128": "H131 1.02, H130 1.02, Al112 1.91", "H129": "O106 1.14"}, "bader_charges_e": {"O106": -1.5, "H109": 0.69, "Al112": 2.41, "O120": -1.34, "N128": -1.55, "H129": 0.62}, "gap_eV": {"r²SCAN+rVV10": 5.63, "HSE06-D3(BJ)": 6.4}, "dipole_e_Å": 0.48, "other_bonds_since_the_reactants": "O105–Al112 parted"}, {"state": "the path's end", "is": "a minimum", "energy_eV": -0.25, "lengths_Å": {"Al112–N128": 1.89, "H129–O106": 1.02, "H109–O120": 1.0, "N128–H129": 1.7, "O106–H109": 1.58, "Al112–O120": 1.86}, "bonded_neighbours_Å": {"O106": "H129 1.02, Si82 1.62", "H109": "O120 1.00", "Al112": "O98 1.72, O120 1.86, N128 1.89, C113 1.95", "O120": "H109 1.00, C118 1.47, Al112 1.86", "N128": "H131 1.02, H130 1.02, Al112 1.89", "H129": "O106 1.02"}, "bader_charges_e": {"O106": -1.51, "H109": 0.7, "Al112": 2.41, "O120": -1.35, "N128": -1.56, "H129": 0.68}, "gap_eV": {"r²SCAN+rVV10": 5.45, "HSE06-D3(BJ)": 6.22}, "dipole_e_Å": 0.43, "other_bonds_since_the_reactants": "O105–Al112 parted"}, {"state": "the surface after the step", "is": "a minimum", "lengths_Å": {"Al112–N128": 2.01, "H129–O106": 2.3, "N128–H129": 2.86}, "bonded_neighbours_Å": {"O106": "Si82 1.60, Al112 1.76", "Al112": "O98 1.74, O106 1.76, C113 1.94, N128 2.01", "N128": "H131 1.02, H130 1.02, H104 1.03, Al112 2.01", "H129": "O100 0.97"}, "bader_charges_e": {"O106": -1.63, "Al112": 2.42, "N128": -1.45, "H129": 0.69}, "gap_eV": {"r²SCAN+rVV10": 5.42, "HSE06-D3(BJ)": 6.16}, "band_edges_from_the_vacuum_eV": {"r²SCAN+rVV10": {"highest_filled": -6.7, "lowest_empty": -1.28}, "HSE06-D3(BJ)": {"highest_filled": -7.4, "lowest_empty": -1.24}}, "dipole_e_Å": 0.33, "other_bonds_since_the_reactants": "O100–H129, H104–N128 and O106–Al112 formed, and O100–H104 and O105–Al112 parted"}, {"state": "the leaving gas", "is": "a molecule of C₃H₈O", "lengths_Å": {"H109–O120": 0.96}, "stiff_vibrations_per_cm": [1335, 1385, 2952, 3785], "bonded_neighbours_Å": {"H109": "O120 0.96", "O120": "H109 0.96, C118 1.43"}, "bader_charges_e": {"H109": 0.61, "O120": -1.18}, "homo_lumo_gap_eV": {"r²SCAN+rVV10": 6.25, "HSE06-D3(BJ)": 6.88}}]}, "structures": {"about": "Positions in Å of the reacting groups and the atoms that hold them, with the vacuum along +z. The slab is periodic in its plane, so two bonded atoms may be printed a cell apart. The minima and saddles are r²SCAN+rVV10's.", "the path's start": "Si82 3.35 2.80 12.80; O98 3.28 -1.50 13.84; O106 2.83 2.22 14.21; H109 3.32 1.58 14.83; Al112 3.13 -1.08 15.49; C113 3.51 -2.44 16.84; C117 4.74 1.08 17.94; C118 5.02 0.77 16.49; C119 5.75 1.91 15.79; O120 3.78 0.52 15.80; H121 5.66 1.26 18.49; H122 4.22 0.24 18.42; H123 4.10 1.97 18.02; H124 5.65 -0.13 16.42; H125 5.91 1.69 14.74; H126 5.17 2.84 15.86; H127 6.72 2.08 16.26; N128 1.16 -0.74 15.55; H129 0.84 0.04 14.96; H130 0.66 -1.56 15.22; H131 0.82 -0.54 16.49", "the saddle": "Si82 3.38 2.77 12.81; O98 3.48 -1.49 13.87; O106 3.19 2.19 14.30; H109 4.29 1.42 15.00; Al112 3.50 -0.79 15.44; C113 3.81 -1.96 16.97; C117 5.49 1.29 17.68; C118 5.89 0.96 16.26; C119 6.57 2.12 15.56; O120 4.69 0.61 15.49; H121 6.37 1.52 18.27; H122 4.98 0.44 18.15; H123 4.82 2.16 17.70; H124 6.52 0.07 16.22; H125 6.81 1.88 14.52; H126 5.92 3.01 15.56; H127 7.49 2.38 16.07; N128 1.92 0.29 15.34; H129 2.48 1.39 14.68; H130 1.22 -0.23 14.82; H131 1.50 0.56 16.22", "the path's end": "Si82 3.38 2.79 12.79; O98 3.43 -1.49 13.89; O106 3.21 2.22 14.30; H109 4.26 1.36 15.11; Al112 3.29 -0.82 15.47; C113 3.54 -2.02 16.99; C117 5.42 1.04 17.83; C118 5.77 0.76 16.39; C119 6.53 1.89 15.73; O120 4.54 0.54 15.63; H121 6.34 1.17 18.42; H122 4.85 0.22 18.27; H123 4.84 1.96 17.91; H124 6.33 -0.18 16.29; H125 6.72 1.68 14.67; H126 5.97 2.83 15.81; H127 7.50 2.03 16.22; N128 1.73 0.25 15.34; H129 2.48 1.55 14.56; H130 1.02 -0.33 14.89; H131 1.34 0.52 16.24"}, "notes_on_the_results": {"doubts": ["What leaves is still bonded at the path's end (Al112–O120), yet its leaving costs little or nothing. The surface's rearrangement afterwards probably hides that cost, so the desorption energy and the largest rise may be far too low.", "By the surface after the step, O100–H129 and H104–N128 formed, and O100–H104 parted too. The equation doesn't show that, and the energies include it."]}, "run_times": ["search for the lowest product with the learned potential PET-MAD and D3(BJ), 2 runs (131 to 132 atoms): 474 to 1,055 s each on 16 vCPUs (AMD EPYC).", "first guesses at the step's saddles with the learned potential PET-MAD and D3(BJ), 2 runs (131 to 132 atoms): 555 to 592 s each on 16 vCPUs (AMD EPYC).", "relaxations with a learned potential, and not DFT, 3 runs (119 to 131 atoms): 18 to 62 s each on one shared H100.", "checks of the proposed structures with the learned potential PET-MAD and D3(BJ), 3 runs (131 to 132 atoms): 58 to 532 s each on 8 vCPUs (AMD EPYC, Intel Xeon).", "search for the step's paths with the learned potential PET-MAD and D3(BJ) (131 atoms): 5,804 s on 16 vCPUs (AMD EPYC).", "searches for saddles and their ends with a learned potential, and not DFT, 3 runs (131 atoms): 8 to 136 s each on one shared H100.", "single points of a molecule or a capped cluster in HSE06-D3(BJ), ωB97M-V, r²SCAN+rVV10, in a triple-zeta basis, in PySCF, 4 runs (36 to 40 atoms): 339 to 554 s each on 16 vCPUs (AMD EPYC, Intel Xeon).", "single points of a molecule or a capped cluster in HSE06-D3(BJ), ωB97M-V, r²SCAN+rVV10, in a triple-zeta basis, in PySCF, 3 runs (4 to 28 atoms): 7 to 287 s each on 8 vCPUs (AMD EPYC, Intel Xeon)."]}